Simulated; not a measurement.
{"what": "The passage of one Re atom through monolayer h-BN with a single N vacancy.", "series": ["Metals through monolayer h-BN with a single N vacancy (the metal changes)", "Re through openings in monolayer h-BN (the opening changes)"], "method": "Plane-wave PAW DFT in our DFT code, with a smooth cutoff about 510 eV, Gaussian smearing of 0.01 eV, a dipole correction and a search for lower electronic states at each minimum and top. Structures, and every value that names no other method, are from r²SCAN+rVV10 on Γ alone, at its own lattice constant. The values of HSE06+rVV10, rev-vdW-DF2, RPBE are single points at those structures, and not their own minima or saddles. HSE06's rVV10 has our DFT code's own fitted damping. RPBE has no dispersion. The periodic cell is neutral, with one guest, and the sheet free-standing, with no substrate, metal film or field. Energies are static, with no zero-point or thermal terms, and with collinear spin and no spin–orbit coupling.", "search": "The learned potential PET-MAD-S 1.6 proposed the structures: it dropped the atom on up to ten spots of each face (or of one, where they're alike) and put it at 16 random places in the sheet, all within 2.3 Å of the defect's middle, and relaxed 15 ways through, of which 1 had its minima relaxed in DFT. The minima and tops given here were then relaxed in r²SCAN+rVV10, with every atom free and the cell fixed, the tops by a climbing elastic band. The atom was also dropped into the widest channel in r²SCAN+rVV10 itself. The path is the lowest over all those hops, which may be joined through copies by symmetry. Hops that looked far lower than the highest weren't climbed. No path was tried on which the atom stays behind in place of one of the sheet's, so a lower route may exist.", "lab_check": "The barriers are unchecked, as we found no measured one for a metal's passage through a known opening. Against related measurements, mostly on supported sheets or bulk crystals, r²SCAN+rVV10 missed two of our marks. Taking a top under the free atom's energy plus 0.3 eV as passable, it gave 4 of 5 reported outcomes (3 of them inferred with DFT's help), but not the only one that was blocked, Au at bilayer silica. For K on graphene it gave a binding 46% (0.46 eV) stronger, and a height just over 7% lower, than those on graphite, against marks of 25% and 7%. It met our marks on 6 bond lengths in graphene's holes (1.2% off on average; 4 are EXAFS fits of N-doped carbon powders) and on adatoms' sites and magnetism (5 of 6 right, but not Co's site).", "known_errors": "The search can miss a lower path or minimum. A second one, with other random starts and twice the effort, moved 5 of 58 random cases' barriers by over 0.1 eV: one down by 0.4 eV (53%), and four up by 8 to 14%. Another learned potential led DFT to a barrier over 0.1 eV lower in 2 of 27 (by 4 to 5%), and to such a deeper minimum in 1 of 28 (by 7% of its binding). Cells about twice as large moved 10 barriers by 0.05 eV on average (1.5% of their mean, but 45% of the smallest), and their binding energies by up to 7%, though the cases that depend most on the k-mesh weren't among them. In 4 cases VASP, on the same structures, differed by up to 0.02 eV in the barrier (at most 8%) and up to 0.13 eV in the binding energy (29% of that one).", "definitions": "A minimum counts if the guest has pulled none of the sheet's atoms from its place and lies within 3.1 Å of the defect's axis, or else only where no other was found. A landing is the lowest such one that an atom dropped from that side relaxed into, which can lie within the sheet, or at which the proposed paths stopped at over 0.5 Å from the middle on that side, if the way from there has the same top. A barrier is the path's top over that landing, so it leaves out the energy to get away again afterwards. The binding energy is the free atom's and the empty sheet's, less that of the deepest minimum that counts, which needn't lie on the path. A height is over the sheet's middle plane, as that lies about the atom. The solid metal is hcp Re.", "empty_sheet": {"cell": "B36N35", "unstrained_lattice_constant_A": 2.499, "faces_are_alike": false, "widest_straight_channel_radius_to_the_nuclei_A": 1.39, "buckling_A": 0.49, "cell_moment_muB": {"r²SCAN+rVV10": 1.0, "HSE06+rVV10": 1.0, "rev-vdW-DF2": 1.0, "RPBE": 1.0}, "highest_filled_and_lowest_empty_level_from_the_upper_vacuum_eV": {"r²SCAN+rVV10": [-3.67, -2.22], "HSE06+rVV10": [-3.92, -2.13]}, "about": "This is the lowest form that was found from starts near the plain cut. One whose atoms have hopped to other sites could be lower.", "largest_move_as_the_opening_relaxed_A": 0.35}, "free_atom_moment_muB": {"r²SCAN+rVV10": 5.0, "HSE06+rVV10": 5.0, "rev-vdW-DF2": 5.0, "RPBE": 5.0}, "outcome": "In r²SCAN+rVV10 the opening holds the atom 5.3 eV more tightly than the perfect sheet does, so getting away costs more than passing.", "energies": {"barrier_from_above_eV": {"r²SCAN+rVV10": 3.73, "HSE06+rVV10": 3.86, "rev-vdW-DF2": 3.69, "RPBE": 3.79}, "barrier_from_below_eV": {"r²SCAN+rVV10": 3.73, "HSE06+rVV10": 3.87, "rev-vdW-DF2": 3.68, "RPBE": 3.78}, "binding_energy_eV": {"r²SCAN+rVV10": 5.55, "HSE06+rVV10": 5.33, "rev-vdW-DF2": 5.57, "RPBE": 4.75}, "top_over_the_free_atom_eV": {"r²SCAN+rVV10": -1.82, "HSE06+rVV10": -1.47, "rev-vdW-DF2": -1.88, "RPBE": -0.96}, "deepest_minimum_over_the_solid_metal_eV": {"r²SCAN+rVV10": 2.41}, "top_over_the_solid_metal_eV": {"r²SCAN+rVV10": 6.14}, "deepest_minimum_over_an_adatom_on_the_perfect_sheet_eV": {"r²SCAN+rVV10": -5.33, "HSE06+rVV10": -5.12, "rev-vdW-DF2": -5.38, "RPBE": -4.92}, "top_over_an_adatom_on_the_perfect_sheet_eV": {"r²SCAN+rVV10": -1.6, "HSE06+rVV10": -1.26, "rev-vdW-DF2": -1.69, "RPBE": -1.13}}, "agreement": {"barrier_from_above": "The 4 functionals span 0.17 eV (5% of r²SCAN+rVV10's value), and agree on the sign.", "binding_energy": "The 4 functionals span 0.82 eV (15% of r²SCAN+rVV10's value), and agree on the sign.", "top_over_the_free_atom": "The 4 functionals span 0.92 eV (51% of r²SCAN+rVV10's value), and agree on the sign."}, "rates": {"about": "log₁₀ of the passages a second of an atom at the upper landing, by Arrhenius's law with an assumed, and not calculated, attempt frequency of 10¹³ per second. It leaves out getting away on the far side, and the atom's leaving by easier ways.", "at_100_C": {"r²SCAN+rVV10": -37.4, "HSE06+rVV10": -39.1, "rev-vdW-DF2": -36.8, "RPBE": -38.2, "spread_in_decades": 2.3}, "at_400_C": {"r²SCAN+rVV10": -14.9, "HSE06+rVV10": -15.9, "rev-vdW-DF2": -14.6, "RPBE": -15.4, "spread_in_decades": 1.3}}, "landing_from_above": {"height_A": 1.63, "nearest_neighbours_A": {"B": [2.05, 2.05, 2.05]}, "guest_hirshfeld_moment_muB": 1.83, "guest_bader_charge_e": -0.22, "largest_move_of_a_sheet_atom_A": 1.02, "cell_moment_muB": {"r²SCAN+rVV10": 2.0, "HSE06+rVV10": 2.0, "rev-vdW-DF2": 2.0, "RPBE": 2.0}, "highest_filled_and_lowest_empty_level_from_the_upper_vacuum_eV": {"r²SCAN+rVV10": [-4.34, -2.86], "HSE06+rVV10": [-4.72, -2.37]}}, "landing_from_below": {"height_A": -1.63, "nearest_neighbours_A": {"B": [2.05, 2.05, 2.05]}, "guest_hirshfeld_moment_muB": 1.83, "guest_bader_charge_e": -0.22, "largest_move_of_a_sheet_atom_A": 0.81, "cell_moment_muB": {"r²SCAN+rVV10": 2.0, "HSE06+rVV10": 2.0, "rev-vdW-DF2": 2.0, "RPBE": 2.0}, "highest_filled_and_lowest_empty_level_from_the_upper_vacuum_eV": {"r²SCAN+rVV10": [-4.78, -3.29], "HSE06+rVV10": [-5.2, -2.84]}}, "top_of_the_path": {"height_A": 0.87, "nearest_neighbours_A": {"B": [1.93, 1.97, 2.28, 2.51], "N": [1.94, 2.37]}, "guest_hirshfeld_moment_muB": 1.09, "guest_bader_charge_e": 0.34, "sheet_bonds_opened": ["B–N from 1.48 to 2.83 Å"], "largest_move_of_a_sheet_atom_A": 1.16, "cell_moment_muB": {"r²SCAN+rVV10": 2.0, "HSE06+rVV10": 2.0, "rev-vdW-DF2": 2.0, "RPBE": 2.0}, "highest_filled_and_lowest_empty_level_from_the_upper_vacuum_eV": {"r²SCAN+rVV10": [-4.28, -3.07], "HSE06+rVV10": [-4.78, -2.66]}, "energy_of_bending_the_sheet_alone_eV": 5.67}, "path": {"about": "From above to below, in r²SCAN+rVV10. Energies count from the landing from above, and the images' include the smearing's entropy.", "steps": [{"minimum_eV": 0.0, "height_A": 1.63, "nearest_neighbours_A": {"B": [2.05, 2.05, 2.05]}}, {"hop": "climbed", "top_eV": 3.73, "images_height_A": [1.63, 1.35, 1.45, 1.52, 1.6, 0.87, -0.34], "images_eV": [0.0, 2.66, 2.89, 2.8, 0.18, 3.73, 2.59], "images_cell_moment_muB": [2.0, 2.0, 2.0, 2.0, 2.0, 2.0, 0.0], "its_dips_relaxed": [{"minimum_eV": 0.0, "height_A": 1.63, "nearest_neighbours_A": {"B": [2.05, 2.05, 2.05]}}]}, {"minimum_eV": 2.59, "height_A": -0.34, "nearest_neighbours_A": {"B": [1.93, 1.99, 2.23, 2.41], "N": [1.96, 2.14, 2.34]}}, {"hop": "climbed", "top_eV": 3.49, "images_height_A": [-0.34, -0.44, -0.92, -1.12, -1.51, -1.63], "images_eV": [2.59, 2.71, 3.49, 2.74, 1.33, 0.0], "images_cell_moment_muB": [0.0, 0.0, 2.0, 0.0, 2.0, 2.0]}, {"minimum_eV": 0.0, "height_A": -1.63, "nearest_neighbours_A": {"B": [2.05, 2.05, 2.05]}}], "crosses_this_far_from_the_axis_A": 1.0}, "structures": {"about": "Cartesian positions in Å, from r²SCAN+rVV10, of the guest and of 24 of the sheet's atoms about its way.", "cell": [[14.996, 0.0, 0.0], [-7.498, 12.987, 0.0], [0.0, 0.0, 14.0]], "empty": ["B -1.09 0.70 0.12", "B -2.47 2.87 -0.01", "N -1.21 2.15 -0.03", "B 1.24 -3.60 -0.13", "B 0.00 -1.43 -0.35", "N 1.23 -2.14 -0.17", "B 1.09 0.70 0.12", "N 2.39 0.00 0.14", "B 0.00 2.91 -0.05", "N 1.21 2.15 -0.03", "N 0.00 4.34 -0.08", "B 2.47 -1.44 0.01", "B 3.68 0.71 0.12", "B 2.47 2.87 -0.01", "N 3.72 2.15 0.07", "N -4.96 0.00 0.12", "N -3.73 -2.16 0.03", "B -3.68 0.71 0.12", "N -2.39 0.00 0.14", "N -3.72 2.15 0.07", "B -1.24 -3.60 -0.13", "N 0.00 -4.33 -0.15", "B -2.47 -1.44 0.00", "N -1.23 -2.14 -0.17"], "landing_from_above": ["Re 0.00 0.00 1.99", "B -1.35 0.78 0.66", "B -2.50 2.89 0.07", "N -1.26 2.19 0.29", "B 1.25 -3.61 0.08", "B 0.00 -1.56 0.66", "N 1.26 -2.18 0.29", "B 1.35 0.78 0.66", "N 2.52 0.00 0.29", "B 0.00 2.89 0.21", "N 1.26 2.19 0.29", "N 0.00 4.33 0.01", "B 2.51 -1.45 0.21", "B 3.76 0.72 0.07", "B 2.50 2.89 0.08", "N 3.75 2.17 0.04", "N -5.00 0.00 -0.05", "N -3.75 -2.16 0.01", "B -3.76 0.72 0.07", "N -2.52 0.00 0.29", "N -3.75 2.17 0.03", "B -1.25 -3.61 0.08", "N 0.00 -4.33 0.04", "B -2.51 -1.45 0.21", "N -1.26 -2.18 0.29"], "landing_from_below": ["Re 0.00 0.00 -1.98", "B -1.35 0.78 -0.64", "B -2.50 2.89 -0.07", "N -1.26 2.18 -0.27", "B 1.25 -3.61 -0.06", "B 0.00 -1.56 -0.64", "N 1.26 -2.18 -0.27", "B 1.35 0.78 -0.65", "N 2.52 0.00 -0.28", "B 0.00 2.89 -0.20", "N 1.26 2.18 -0.27", "N 0.00 4.33 -0.01", "B 2.50 -1.45 -0.20", "B 3.76 0.72 -0.07", "B 2.50 2.89 -0.07", "N 3.75 2.17 -0.04", "N -5.00 0.00 0.05", "N -3.75 -2.16 0.00", "B -3.76 0.72 -0.07", "N -2.52 0.00 -0.27", "N -3.75 2.17 -0.03", "B -1.25 -3.61 -0.06", "N 0.00 -4.33 -0.02", "B -2.50 -1.45 -0.19", "N -1.26 -2.18 -0.26"], "top_of_the_path": ["Re -0.77 0.21 0.86", "B -0.71 0.86 -0.96", "B -2.46 2.84 -0.16", "N -1.15 2.19 -0.37", "B 1.26 -3.65 0.22", "B 0.08 -1.56 0.69", "N 1.27 -2.21 0.31", "B 1.19 0.82 -0.12", "N 2.42 0.02 -0.12", "B 0.06 2.98 -0.30", "N 1.29 2.25 -0.30", "N 0.02 4.39 -0.25", "B 2.46 -1.43 0.04", "B 3.70 0.73 -0.18", "B 2.54 2.94 -0.27", "N 3.76 2.18 -0.22", "N -5.05 -0.02 0.19", "N -3.81 -2.20 0.39", "B -3.80 0.70 0.35", "N -2.69 -0.06 0.84", "N -3.71 2.12 0.04", "B -1.26 -3.63 0.43", "N 0.00 -4.35 0.30", "B -2.60 -1.50 0.67", "N -1.29 -2.20 0.71"]}, "run_times": ["relaxation with r²SCAN+rVV10 in our DFT code (2 atoms): 4 s on 8 vCPUs (AMD EPYC).", "starting structures, relaxed by the learned potential PET-MAD-S 1.6 (71 atoms): 65 s on 4 vCPUs (AMD EPYC).", "r²SCAN+rVV10 relaxations in our DFT code, with searches for lower electronic states, 23 runs (71 to 72 atoms): 56 to 321 s each on 16 vCPUs (AMD EPYC, Intel Xeon).", "a search for resting places and paths, by the learned potential PET-MAD-S 1.6 (72 atoms): 835 s on 8 vCPUs (AMD EPYC).", "r²SCAN+rVV10 climbing elastic band in our DFT code, with a search for lower electronic states at its top, 2 runs (72 atoms): 915 to 1,028 s each on 16 vCPUs (AMD EPYC).", "single points in our DFT code, with searches for lower electronic states, by r²SCAN+rVV10, rev-vdW-DF2, RPBE, 5 runs (1 to 72 atoms): 37 to 183 s each on 16 vCPUs (AMD EPYC).", "HSE06+rVV10 single point in our DFT code, started from r²SCAN+rVV10's, with searches for lower electronic states, 5 runs (1 to 72 atoms): 15 to 23 s each on one H200.", "single points in our DFT code, with searches for lower electronic states, by r²SCAN+rVV10 (71 atoms): 70 s on 16 vCPUs (AMD EPYC).", "r²SCAN+rVV10 relaxation of the solid metal in our DFT code (2 atoms): 11 s on 8 vCPUs (AMD EPYC)."]}